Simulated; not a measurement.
{"title": "The residual resistivity of TiSi2 (C54) with W on sites of Ti, 2.9 for each 100 of all its sites, which is 9% of its Ti sites", "composition, at.%": {"Ti": 30.5, "Si": 66.7, "W": 2.9}, "the perfect crystal": "TiSi2 (C54), Fddd (70)", "series": ["The residual resistivity of TiSi2 (C54) with W on sites of Ti", "The residual resistivity of TiSi2 (C54) with defects, about 3 for each 100 of all the crystal's sites", "The residual resistivity of silicides with W on sites of the other element, about 3 for each 100 of all the crystal's sites"], "method": "The Kubo–Greenwood formula, summed by our own script on the levels and velocities of plane-wave PAW DFT in VASP 6.6.1, in r²SCAN, PBEsol and LDA, all on structures that PBEsol relaxed at 400 eV on 2×2×2 k-points. Each method has one self-consistent run on each cell, on 8 other inequivalent k-points, at 400 eV, with a Gaussian smearing of 0.1 eV and the PBE PAW datasets Si, Ti_pv and W. The runs have no spin, and no moments were tried. A periodic cell conducts perfectly by itself, so each one's conductivity, as a mean over directions, was summed with an added scattering rate η of 0.1 to 0.5 eV (a Lorentzian's half width), and fitted to 1/(ρ + aη) + cη. The result is the cells' mean ρ, and the extrapolation is our own. The atoms are at rest, so it leaves out phonons, as well as grain boundaries, surfaces, spin–orbit coupling and localisation beyond the cell.", "structures found by": "Three supercells of different shapes each had 70 Ti and 140 Si sites. In each, 6 random Ti atoms were replaced by W. Each cell was shaken and relaxed on the learned potential PET-MAD, and PBEsol then relaxed its atoms and its cell. The disorder is frozen in, and wasn't annealed. We didn't calculate whether the crystal would hold so much, or would hold it in this form, so a real film may instead have other defects, clusters or a second phase.", "our tests": "We compared about 680 of our results with about 3 defects for each 100 sites, in PBEsol, with the dilute limit by another method and program, which they needn't match exactly. In hosts with ample carriers, about 530 defects with no spin gave a median of 0.99 times that limit, with four fifths between 0.78 and 1.22 times, and all between 0.3 and 2.5. Another 70 weak scatterers, whose limit is under 5 µΩ·cm, gave 0.8 to 2.3 times, and 34 that were run with spin 0.2 to 1.9. In semimetals and other hosts with few carriers, 46 gave 0.1 to 3.3 times. That leaves out the cases that we call unresolved and ten whose guests lay in another place, and no larger amount was compared. The functionals share these errors, so their spread is no bound on them.", "lab check": "This method narrowly passed its lab check on crystals. r²SCAN (or PBEsol, for three with moments) was off by a factor of 1.32 on average, where our limit for passing is 1.35, against the measured residual resistivities of 21 crystals with 2 to 26% of vacancies or solutes. It gave 0.6 to 1.3 times the measured value, but 3.5 times for one nitride whose perfect crystal is unstable. It put in the right order all ten pairs that differ only in amount, and whose measured values differ by over 20%. None had interstitials or exchanged atoms, and none was of NiAl, TiN, Ru, Mo, Rh or Ir.", "doubts": ["Some of these results are doubtful; see the notes after them."], "results": {"r²SCAN": {"the residual resistivity, in µΩ·cm": 16.5, "the same from each cell alone, µΩ·cm": [18.3, 17.3, 13.9], "the same from η of 0.2 to 0.6 eV, µΩ·cm": 20.7, "the same for the perfect crystal, which should give zero, µΩ·cm": 1.1, "states at the Fermi level, per eV and atom": 0.28, "the perfect crystal's states there": 0.36}, "PBEsol": {"the residual resistivity, in µΩ·cm": 16.4, "the same from each cell alone, µΩ·cm": [18.0, 17.2, 13.9], "the same from η of 0.2 to 0.6 eV, µΩ·cm": 21.1, "the same for the perfect crystal, which should give zero, µΩ·cm": 1.4, "states at the Fermi level, per eV and atom": 0.3, "the perfect crystal's states there": 0.39}, "LDA": {"the residual resistivity, in µΩ·cm": 16.4, "the same from each cell alone, µΩ·cm": [18.1, 17.2, 14.0], "the same from η of 0.2 to 0.6 eV, µΩ·cm": 21.3, "the same for the perfect crystal, which should give zero, µΩ·cm": 1.4, "states at the Fermi level, per eV and atom": 0.3, "the perfect crystal's states there": 0.4}}, "the methods' range, as % of their mean": 1, "the resistivity over the number of defects for each 100 of all the sites, µΩ·cm": {"r²SCAN": 5.8, "PBEsol": 5.7, "LDA": 5.7}, "each element's rough share of the states at the Fermi level within the atoms' spheres, in r²SCAN, %": {"Ti": 77, "Si": 17, "W": 6}, "the relaxed cells, in PBEsol": {"density, g/cm³": 4.67, "the perfect crystal's density, g/cm³": 4.18, "swelling over the perfect crystal with as many sites, % by volume (unsure by 0.5 points or more)": -0.4, "the largest principal strain of any cell against the perfect crystal, at equal volumes, % (unsure by up to 2 points)": 0.2, "rms move of the atoms from their sites, Å": 0.02, "shortest and typical distance from an atom of the first element to the nearest of the second, Å": {"W–W": [3.18, 4.45], "W–Ti": [3.15, 3.17], "W–Si": [2.54, 2.54], "Ti–Ti": [3.15, 3.17], "Ti–Si": [2.52, 2.53], "Si–Si": [2.49, 2.51]}}, "the first cell": {"vectors, Å": [[-4.749, -12.242, 4.246], [4.752, 4.082, 12.744], [-11.872, 8.162, 4.246]], "atoms, Å": [["Si", -15.44, -3.34, 10.61], ["Si", -3.56, -8.87, 6.37], ["Si", -14.24, -2.76, 12.74], ["Si", -2.39, -5.39, 8.5], ["Si", -3.56, -3.37, 6.38], ["Si", -3.57, -0.7, 6.36], ["Si", -2.37, -2.75, 8.49], ["Si", -2.37, 2.74, 8.5], ["Si", -1.18, 0.72, 6.36], ["Si", -1.19, 3.37, 6.37], ["Si", 0.0, 1.34, 8.49], ["Si", -4.75, -5.42, 12.74], ["Si", -3.57, -7.46, 10.61], ["Si", -3.57, -4.79, 10.63], ["Si", -2.38, -6.86, 12.73], ["Si", -2.38, -1.33, 12.74], ["Si", -1.19, -3.38, 10.62], ["Si", -1.19, -0.7, 10.61], ["Si", 0.0, -2.75, 12.74], ["Si", -0.01, 2.78, 12.74], ["Si", 1.18, 0.7, 10.62], ["Si", 1.2, 3.37, 10.62], ["Si", 2.39, 1.3, 12.75], ["Si", -2.37, -5.41, 16.99], ["Si", -1.17, -7.45, 14.86], ["Si", -1.19, -4.78, 14.86], ["Si", -4.75, -10.9, 4.23], ["Si", -4.75, -5.41, 4.25], ["Si", 1.19, -3.37, 14.86], ["Si", 1.19, -0.71, 14.87], ["Si", -2.38, -6.82, 4.25], ["Si", -2.37, -1.3, 4.24], ["Si", -1.18, -3.38, 2.14], ["Si", -1.18, -0.7, 2.12], ["Si", -11.88, 5.42, 8.5], ["Si", -4.75, -9.5, 8.49], ["Si", -5.94, 0.71, 6.38], ["Si", -5.94, 3.39, 6.37], ["Si", -4.76, 1.33, 8.5], ["Si", -9.5, -5.43, 12.74], ["Si", -3.56, 4.78, 6.37], ["Si", -8.31, -4.8, 10.61], ["Si", -2.37, 5.42, 8.49], ["Si", -7.12, -1.34, 12.73], ["Si", -5.93, -3.38, 10.62], ["Si", -5.95, -0.7, 10.61], ["Si", -4.74, -2.75, 12.74], ["Si", -4.74, 2.75, 12.74], ["Si", -3.56, 0.71, 10.61], ["Si", -3.56, 3.38, 10.62], ["Si", -2.38, 1.33, 12.74], ["Si", -2.37, 6.82, 12.74], ["Si", -1.18, 4.79, 10.61], ["Si", -5.93, -4.78, 14.86], ["Si", 0.01, 5.42, 12.73], ["Si", -4.75, -1.34, 16.98], ["Si", -3.56, -3.37, 14.86], ["Si", -3.57, -0.71, 14.86], ["Si", -2.37, -2.74, 16.98], ["Si", -7.14, -1.3, 4.24], ["Si", -1.2, 0.71, 14.86], ["Si", -1.18, 3.38, 14.87], ["Si", -4.75, -2.82, 4.25], ["Si", -4.74, 2.76, 4.25], ["Si", -3.56, 0.71, 2.11], ["Si", -8.3, -8.86, 6.37], ["Si", -2.37, 1.34, 4.24], ["Si", -7.12, -5.42, 8.5], ["Si", -5.93, -7.47, 6.36], ["Si", -5.93, -4.79, 6.37], ["Si", -4.74, -6.84, 8.49], ["Si", -4.74, -1.31, 8.49], ["Si", -8.31, 4.79, 6.38], ["Si", -8.3, 7.43, 6.37], ["Si", -7.12, 5.41, 8.5], ["Si", -11.88, -1.34, 12.75], ["Si", -10.67, -3.38, 10.62], ["Si", -10.7, -0.74, 10.63], ["Si", -9.49, -2.74, 12.75], ["Si", -9.5, 2.75, 12.74], ["Si", -8.3, 0.75, 10.63], ["Si", -8.32, 3.38, 10.61], ["Si", -7.12, 1.34, 12.75], ["Si", -7.12, 6.82, 12.74], ["Si", -5.93, 4.78, 10.62], ["Si", -5.94, 7.45, 10.62], ["Si", -4.75, 5.41, 12.74], ["Si", -9.49, -1.35, 16.99], ["Si", -8.31, -3.38, 14.87], ["Si", -8.29, -0.74, 14.86], ["Si", -7.11, -2.76, 16.98], ["Si", -7.13, 2.79, 16.99], ["Si", -5.94, 0.71, 14.87], ["Si", -5.92, 3.38, 14.87], ["Si", -4.73, 1.3, 16.99], ["Si", -9.5, 2.74, 4.25], ["Si", -3.56, 4.8, 14.86], ["Si", -3.55, 7.46, 14.86], ["Si", -7.12, 1.35, 4.25], ["Si", -11.85, -5.42, 8.49], ["Si", -10.68, -7.46, 6.37], ["Si", -10.69, -4.79, 6.36], ["Si", -9.49, -6.83, 8.49], ["Si", -9.47, -1.3, 8.5], ["Si", -8.31, -3.38, 6.37], ["Si", -8.31, -0.7, 6.37], ["Si", -7.14, -2.79, 8.49], ["Si", -7.12, 2.75, 8.5], ["Si", -13.07, 0.71, 10.62], ["Si", -1.18, -4.78, 6.37], ["Si", -11.86, 1.31, 12.73], ["Si", 0.0, -1.34, 8.49], ["Si", -10.69, 4.8, 10.62], ["Si", -10.69, 7.46, 10.61], ["Si", -9.5, 5.42, 12.74], ["Si", 2.39, 2.74, 8.5], ["Si", -8.31, 8.86, 10.62], ["Si", -13.05, -0.7, 14.87], ["Si", -7.12, 9.48, 12.75], ["Si", 0.02, -5.38, 12.74], ["Si", -10.69, 0.73, 14.87], ["Si", -10.67, 3.38, 14.86], ["Si", -9.49, 1.34, 16.99], ["Si", -9.5, 6.82, 16.98], ["Si", -8.3, 4.8, 14.87], ["Si", -8.31, 7.46, 14.87], ["Si", -7.11, 5.42, 16.99], ["Si", -7.13, 10.9, 17.0], ["Si", -5.93, 8.87, 14.87], ["Si", -10.69, -0.75, 19.12], ["Si", -9.5, 5.42, 4.25], ["Si", -14.24, -1.34, 8.5], ["Si", -8.3, 0.73, 19.1], ["Si", -13.07, -0.7, 6.37], ["Si", -11.87, -2.78, 8.51], ["Si", -11.88, 2.75, 8.5], ["Si", -10.69, 0.71, 6.37], ["Si", -10.69, 3.38, 6.37], ["Si", -9.51, 1.34, 8.51], ["Si", -9.51, 6.83, 8.49], ["Ti", -2.36, -8.16, 8.5], ["Ti", -1.18, 2.04, 10.62], ["Ti", -2.38, -0.01, 8.48], ["Ti", -3.54, -6.11, 14.86], ["Ti", 0.01, 4.08, 8.49], ["Ti", -1.19, -2.03, 14.86], ["Ti", -2.37, -4.08, 12.74], ["Ti", 0.0, 0.0, 12.74], ["Ti", -5.93, -10.21, 6.36], ["Ti", 2.39, 4.08, 12.74], ["Ti", -3.56, -6.12, 6.38], ["Ti", -4.74, -8.16, 4.24], ["Ti", -1.2, -2.04, 6.37], ["Ti", -2.39, -4.08, 4.25], ["Ti", 1.2, 2.05, 6.37], ["Ti", -0.01, -0.01, 4.24], ["Ti", -3.56, 6.13, 10.62], ["Ti", -4.75, 4.08, 8.49], ["Ti", -5.94, -2.04, 14.85], ["Ti", -7.12, -4.08, 12.74], ["Ti", -3.56, 2.04, 14.87], ["Ti", -4.76, 0.0, 12.74], ["Ti", -1.17, 6.12, 14.87], ["Ti", -2.36, 4.08, 12.75], ["Ti", -8.31, -6.11, 6.37], ["Ti", -4.74, -4.08, 16.99], ["Ti", -7.12, -4.07, 4.25], ["Ti", -3.57, 2.03, 6.37], ["Ti", -4.75, 0.0, 4.24], ["Ti", -5.92, -6.13, 10.62], ["Ti", -7.11, -8.16, 8.49], ["Ti", -3.57, -2.05, 10.62], ["Ti", -4.75, -4.09, 8.5], ["Ti", -10.68, -2.03, 14.87], ["Ti", -11.87, -4.07, 12.74], ["Ti", -8.31, 2.04, 14.87], ["Ti", -5.93, 6.13, 14.87], ["Ti", -7.13, 4.07, 12.75], ["Ti", -8.3, -2.03, 19.11], ["Ti", -4.75, 8.15, 12.74], ["Ti", -7.12, 0.0, 16.99], ["Ti", -8.32, 2.04, 6.38], ["Ti", -4.74, 4.08, 17.0], ["Ti", -5.94, 6.12, 6.37], ["Ti", -7.12, 4.09, 4.24], ["Ti", -8.32, -2.04, 10.61], ["Ti", -9.5, -4.07, 8.48], ["Ti", -5.95, 2.04, 10.63], ["Ti", -7.13, -0.01, 8.49], ["Ti", 1.18, -2.05, 10.61], ["Ti", -11.87, 4.07, 12.74], ["Ti", -8.3, 10.21, 14.88], ["Ti", -9.5, 8.16, 12.74], ["Ti", -10.67, 2.04, 19.11], ["Ti", -11.86, 0.0, 16.99], ["Ti", -13.06, 2.04, 6.38], ["Ti", -9.49, 4.08, 16.99], ["Ti", -10.69, 6.12, 6.37], ["Ti", -7.12, 8.17, 17.0], ["Ti", -13.06, -2.04, 10.62], ["Ti", -10.69, 2.05, 10.63], ["Ti", -11.87, -0.01, 8.5], ["Ti", -8.31, 6.12, 10.62], ["Ti", -9.51, 4.08, 8.49], ["W", -1.17, -6.13, 10.61], ["W", -3.57, -2.04, 2.13], ["W", -5.94, -2.03, 6.37], ["W", -9.51, 0.0, 12.75], ["W", -10.68, -2.05, 6.38], ["W", -14.23, -4.07, 8.49]]}, "notes_on_the_results": {"doubts": ["In r²SCAN, PBEsol and LDA a higher range of η moves the value by over 20%."]}, "run_times": ["relaxations with the learned potential PET-MAD, and not DFT, 4 runs (210 atoms): 29 to 34 s each on 4 vCPUs (AMD EPYC, Intel Xeon).", "PBEsol relaxation, in VASP, 4 runs (210 atoms): 601 to 1,695 s each on 32 vCPUs (AMD EPYC, Intel Xeon).", "r²SCAN single point with optical matrix elements, in VASP, 6 runs (210 atoms): 1,686 to 3,070 s each on 32 vCPUs (AMD EPYC).", "PBEsol single point with optical matrix elements, in VASP, 6 runs (210 atoms): 1,251 to 2,433 s each on 32 vCPUs (AMD EPYC, Intel Xeon).", "LDA single point with optical matrix elements, in VASP, 6 runs (210 atoms): 875 to 1,930 s each on 32 vCPUs (AMD EPYC, Intel Xeon)."]}